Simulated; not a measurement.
{"property": "adsorption energy", "adsorbate": "Hf(NMe2)4", "adsorbate_name": "tetrakis(dimethylamido)hafnium", "adsorbate_formula": "C8H24HfN4", "surface": "θ-TaN(0001), with a full layer of NH in the places of the next N", "series": ["Adsorption of compounds of Hf on θ-TaN(0001), with a full layer of NH in the places of the next N, changing the ligands", "Adsorption of the compounds M(NMe2)4 on θ-TaN(0001), with a full layer of NH in the places of the next N, changing the central atom M", "Adsorption of Hf(NMe2)4 on NHx-ended nitrides, changing the nitride"], "definition": "The energy of the slab with one adsorbate, less those of the relaxed clean slab and the free adsorbate, so that a negative one means binding. It has no zero-point, thermal or spin–orbit term.", "method": "Plane-wave PAW DFT, with a dipole correction and Gaussian smearing of 0.2 eV, extrapolated to none. r²SCAN+rVV10 relaxed the slabs at a cutoff of 570 eV with a shifted 2×2 mesh, and their energies are single points with a shifted 3×3 mesh. rev-vdW-DF2 and vdW-DF2 each relaxed the lowest structure and its references again, with no search of its own (so a looser form may be lower in it) and with the slab scaled to its own lattice, at 510 eV (570 for vdW-DF2). The free adsorbate is in a box, at Γ with 0.01 eV of smearing, relaxed from a conformer that the learned potential OrbMol chose. The DFT code's cutoffs are the middle of a smooth edge, and its single points have its search for lower electronic states. The slab's runs have no spin.", "slab": "The slab was cut from the bulk crystal, with 7 atomic layers, and Ta outermost on both sides. The lowest 3 are held at the bulk's places. Its cell has 48 Ta, 48 N and 12 H, and one adsorbate on one side, which is 1.12 per nm².", "search": "The learned potential PET-MAD with D3 and another learned potential proposed poses from 240 starts and 48 further moves. DFT took a few steps in 10 trials, and went on to relax 4. The search was for the whole molecule, and didn't look for its reactions, whose products may lie much lower. Starts were put in contact, so a barrier may lie between the gas and a structure here.", "known_errors": "This sort of face wasn't checked against measurements. On others r²SCAN+rVV10 mostly bound small adsorbates too strongly, with mean errors of 23% for atoms, radicals and CO on bare metals, 31% for other molecules there and 41% on bare conducting compounds. Against the RPA on its own structures, on Cu, Ru, Mo and TiN, r²SCAN+rVV10 bound molecules more strongly by 0.42 eV on average (44%, in 38 cases), and atoms and radicals by 0.45 eV (12%, in 17). rev-vdW-DF2 did so by 21% and 13%. In 70 random cases, two searches that were at least as thorough as this one differed by over 0.05 eV in five (by up to 1.2 eV, or about 50%), and in a sixth only one of them found a minimum with the molecule whole. So a lower structure is missed in a few per cent or more. In 25 cases, 1.3 to 2 times the area moved the energy by 0.02 eV on average (1%), and 0.19 at most. On ten metallic faces two more held layers moved CO's and O's energies by 0.06 eV on average (2%), and by 0.13 at most.", "notes": ["θ-TaN has the structure of WC, and isn't the usual hexagonal phase, ε. Barrier films are mostly cubic or amorphous. The full, ordered layer is an idealised ending."], "adsorption_energy_eV": {"r²SCAN+rVV10": -0.97, "rev-vdW-DF2": -0.8, "vdW-DF2": -0.83}, "agreement": "The 3 functionals agree on the sign. They span 0.17 eV, or 18% of r²SCAN+rVV10's value.", "log10_of_the_desorption_rate_per_s": {"about": "Only an estimate, which takes the binding energy for the barrier. Its prefactor of 1e16 per second is assumed, and could be off by two or three powers of ten. Each 0.1 eV of error in the energy is about another, and r²SCAN+rVV10 mostly binds too strongly, so the true rate is probably higher, and may lie outside the range. A reaction may come first.", "150 °C": {"r²SCAN+rVV10": 4, "range_over_the_functionals": [4, 6]}, "300 °C": {"r²SCAN+rVV10": 7, "range_over_the_functionals": [7, 9]}}, "in_r²SCAN+rVV10": {"geometry": {"about": "A bond here is a distance within 0.4 Å of the sum of two covalent radii, or 0.3 Å with H.", "binding": "No atom of it is within bonding distance of the surface, and it has no ordinary hydrogen bond.", "pair_that_comes_nearest_to_a_bond_ang": {"adsorbate Hf to surface H": 3.4}, "height_of_its_lowest_C_over_the_outermost_N_ang": 3.1, "its_most_changed_bonds_free_and_adsorbed_ang": {"Hf–N": [[2.034, 2.045], [2.034, 2.043], [2.034, 2.032], [2.035, 2.034]]}, "largest_move_in_the_slab_but_for_H_ang": {"N": 0.01}, "shortest_distance_to_its_periodic_images_ang": 3.53}, "parts_of_the_energy_eV": {"straining_the_slab": 0.02, "straining_the_adsorbate": 0.13, "between_its_periodic_images_without_the_slab": -0.09, "joining_the_two_in_those_shapes": -1.03}, "rVV10's_term_within_the_whole_eV": -0.84, "bader_charges_e": {"net_on_the_adsorbate's_atoms": 0.01}, "dipole_of_the_free_adsorbate_debye": 0.01, "work_function_clean_and_covered_eV": [2.97, 3.0], "other_relaxed_structures": [{"binding": "No atom of it is within bonding distance of the surface, and it has no ordinary hydrogen bond.", "energy_from_the_same_zero_eV": -0.93}], "structure": {"about": "In Å, from the slab's nearest atom, with z along the outward normal.", "cell_ang": [[10.15, 0.0, 0.0], [-5.075, 8.79, 0.0], [0.0, 0.0, 35.0]], "adsorbate": ["Hf 0.75 4.53 3.03", "C 3.78 4.94 2.09", "N 2.69 4.10 2.53", "C 3.18 2.83 3.03", "H 4.46 5.19 2.91", "H 4.37 4.44 1.31", "H 3.41 5.87 1.65", "H 3.63 2.23 2.23", "H 2.36 2.23 3.46", "H 3.93 2.96 3.82", "C -1.11 6.96 2.14", "N 0.18 6.41 2.52", "C 1.15 7.46 2.77", "H -1.02 7.60 1.26", "H -1.81 6.16 1.89", "H -1.55 7.56 2.95", "H 2.09 7.05 3.15", "H 0.79 8.18 3.53", "H 1.38 8.03 1.86", "C -0.24 1.65 2.10", "N -0.49 3.02 2.47", "C -1.89 3.24 2.79", "H 0.80 1.52 1.78", "H -0.87 1.34 1.25", "H -0.44 0.96 2.93", "H -2.05 4.25 3.17", "H -2.54 3.11 1.91", "H -2.24 2.54 3.56", "C 0.47 3.21 5.80", "N 0.61 4.45 5.07", "C 0.74 5.57 5.97", "H 0.34 2.37 5.12", "H 1.34 2.99 6.44", "H -0.41 3.23 6.46", "H 0.84 6.51 5.42", "H -0.14 5.67 6.62", "H 1.62 5.48 6.63"], "nearest_atoms_of_the_slab": ["H 0.00 0.00 0.00", "H -2.61 7.37 0.00", "H 0.00 8.88 0.01", "H 5.06 2.94 0.01", "H 5.08 5.93 0.00", "H -2.60 1.51 0.01", "H 2.51 7.37 0.00", "H -0.04 3.05 0.00", "H 2.47 4.38 0.01", "H -2.55 4.44 0.00", "H 0.02 5.90 0.01", "H 2.52 1.53 0.00", "N -0.02 0.03 -1.01", "N -0.02 8.84 -1.00", "N -2.58 7.37 -1.01", "N 5.05 2.96 -1.00", "N -2.57 1.50 -1.00", "N 5.05 5.91 -1.01", "N -0.03 2.98 -1.01", "N 2.50 4.43 -1.01", "N -0.02 5.90 -1.00", "N 2.51 7.36 -1.01", "N -2.57 4.44 -1.01", "N 2.51 1.50 -1.01", "Ta -0.88 1.50 -2.23", "Ta -0.87 7.36 -2.23", "Ta 4.20 4.43 -2.23"]}}, "as_the_other_functionals_relaxed_it": {"rev-vdW-DF2": {"lattice_longer_by_percent": 0.3, "distance_from_its_Hf_to_H_ang": 3.46}, "vdW-DF2": {"lattice_longer_by_percent": 2.7, "distance_from_its_H_to_H_ang": 2.15}}, "orbital_levels_from_the_vacuum_eV": {"about": "An empty level within 1.2 eV of the vacuum is left out.", "r²SCAN+rVV10": {"free_adsorbate": {"highest_filled": -4.74}}}, "runs_below": "They are those on the slab with its adsorbate, and any that ran out of memory. The references' had like inputs, and are left out with their warnings. The first steps were stopped after six on purpose, which the DFT code can call a failure.", "run_times": ["run in the DFT code that needed more memory, 2 runs: 73 to 1,503 s each on 8 vCPUs (AMD EPYC).", "relaxations with a learned potential, and not DFT (145 atoms): 46 s on one shared H100.", "search for poses with the learned potential PET-MAD-S 1.6.0 and D3 (145 atoms): 1,392 s on 16 vCPUs (Intel Xeon).", "r²SCAN+rVV10 first steps from several poses in the DFT code, 3 runs (145 atoms): 835 to 1,940 s each on 8 vCPUs (AMD EPYC).", "r²SCAN+rVV10 relaxation, 4 runs (145 atoms): 144 to 807 s each on 8 vCPUs (AMD EPYC).", "r²SCAN+rVV10 single point, 4 runs (145 atoms): 453 to 885 s each on 16 vCPUs (AMD EPYC).", "rev-vdW-DF2 relaxation (145 atoms): 1,069 s on 8 vCPUs (AMD EPYC).", "rev-vdW-DF2 single point (145 atoms): 167 s on 16 vCPUs (AMD EPYC).", "vdW-DF2 relaxation (145 atoms): 740 s on 8 vCPUs (AMD EPYC).", "vdW-DF2 single point (145 atoms): 172 s on 16 vCPUs (AMD EPYC)."]}